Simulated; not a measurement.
{"formula": "Ba3Te2Se", "space_group": "Immm", "property": "effective masses", "method": {"name": "r²SCAN+rVV10 without spin–orbit coupling or phonons, as the bare bands' conductivity masses, averaged over each edge's carriers at 300 K", "program": "The DFT code and BoltzTraP2 26.3.1", "known_error": "In our tests against HSE06 with spin–orbit coupling, r²SCAN's mean masses were 8% off for the electrons of 12 semiconductors and 13% off for the holes of nine, which were mostly too light."}, "notes": ["A carrier's mass is the harmonic mean over directions.", "The distance to the next band is the least at one k-point, among the states within 0.1 eV of the edge.", "Spin–orbit coupling on its heavy atoms can change the masses markedly.", "Coordinates of k are in the reciprocal axes of the conventional cell.", "The remaining notes are on the crystal's structure and ground state.", "The gap in r²SCAN+rVV10 is typically 20 to 30% too narrow, by our tests.", "With spin–orbit coupling a gap in r²SCAN+rVV10 is usually too narrow, so it needn't be nearer the real one than the gap without."], "caution": "The crystal's structure or ground state is in some doubt; see the notes after the results.", "values": {"electron_mass_mₑ": 0.4, "electron_masses_by_direction_mₑ": {"along b": 0.36, "along a": 0.42, "along c": 0.44}, "electron_density_of_states_mass_mₑ": 0.92, "effective_density_of_conduction_states_at_300_K_per_cm3": 2.2e+19, "conduction_bottom_at": "zone-boundary point k = (0.5, 0, 0.5)", "distance_to_the_next_conduction_band_eV": 0.43, "hole_mass_mₑ": 0.69, "hole_masses_by_direction_mₑ": {"along a": 0.54, "along c": 0.8, "along b": 0.82}, "hole_density_of_states_mass_mₑ": 0.87, "effective_density_of_valence_states_at_300_K_per_cm3": 2.1e+19, "valence_top_at": "Γ", "distance_to_the_next_valence_band_eV": 0.0}, "structure": {"cell": {"a": 4.851, "b": 6.9, "c": 14.613}, "sites": [["Ba", "2a", 0, 0, 0], ["Ba", "4i", 0, 0, 0.3431], ["Te", "4j", 0.5, 0, 0.1692], ["Se", "2d", 0.5, 0, 0.5]], "relaxed_in": "r²SCAN+rVV10", "starting_structure": "a calculated one from the Alexandria database"}, "ground_state": {"method": "r²SCAN+rVV10", "program": "dft", "energy_above_hull_meV_per_atom": 17, "magnetic_order": "none"}, "notes_on_the_results": {"notes": ["The remaining notes are on the crystal's structure and ground state.", "Another structure of this formula, one from OQMD in space group P-3m1, lies 5 meV per atom below the crystal."]}, "run_times": {"this_property": ["r²SCAN+rVV10 single point with band energies (6 atoms, 48 k-points, bands at 42 k-points): 13 s on 4 vCPUs (AMD EPYC).", "r²SCAN+rVV10 single point with band energies, 5 runs (6 atoms, 48 k-points): from 9 s (bands at 186 k-points) to 13 s (bands at 320 k-points) on 16 vCPUs (AMD EPYC), summing to 55 s.", "BoltzTraP2, band interpolation and Boltzmann transport (6 atoms, 5 bands, 696 irreducible k-points): 23 s on 4 vCPUs (Intel Xeon).", "Together these used 17 vCPU-minutes."]}}